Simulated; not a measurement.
{"series": "Oxygen vacancies in amorphous In–Sn–Zn oxide (In:Sn:Zn = 3:1:2)", "what_changes": "the site, named by the metals about the O that was taken out", "about": "These values are gathered from the members' own records, and the series may have further members that aren't given here. A pair of members is compared in the methods that have both. The methods disagree on it if two put it in opposite orders, each by more than any stated margin, and it's otherwise too close to tell if one is within that margin. Signs are counted likewise. A percentage is null where the mean size is within the margin. Agreement between methods doesn't show that they're right.", "quantities": [{"quantity": "the level (+2/0) from the conduction edge, in eV", "methods_and_checks": ["Plane-wave PAW DFT, in periodic amorphous cells of 52 to 72 metal atoms that a learned potential quenched and r²SCAN relaxed. r²SCAN found the structures, and the hybrids are single points there. DD-PBE0 has 1/ε∞ of exact exchange, and HISS is a double range-separated hybrid. \"HSE06, relaxed\" is no single point, but has each structure converged again in HSE06. At each charge DFT relaxed starting structures about the site, and for a full shell that stayed there a learned potential proposed more. The lowest form at the site was taken, which needn't be the lowest in the cell. Where hops were searched, it then settled, step by step, into any lower minimum that it reaches with its electrons kept, either over less than 0.2 eV or, if that minimum is no hop away, by a way no higher than its lowest hop. Values are for the settled form unless they say otherwise. A vacancy lies at that O site of the perfect film which is left over when all O are matched to those by the least movement, so it can move while trapped electrons stay on some of the same metals. An ionised one often settles at another site, and its main level then includes that move. Annealing, which wasn't done, would let an ionised one find lower sites and the glass close up further about it, and so raise its levels. Where no other start held two electrons, some moved metals or an O by 1 to 3 Å to make room for them, and how fast such a form arises is unknown. A formation energy has the Fermi level at the conduction edge, counts O from ½O₂ and H from ½H₂ at rest, and has Kumagai and Oba's correction for a charge's images. A level (q/q′) is the Fermi level at which those charges tie. Levels are counted from the same method's conduction edge in the perfect cell, with its atoms at rest, so a negative one is in the gap and a positive one in the band. A site that has no such form, as one that traps nothing, has no value. A random sample of defects was repeated, across some tens of amorphous oxides of In or Sn with various other cations. From each method's conduction edge, 136 levels lay on average 0.53 eV higher in r²SCAN than in the RPA with G₀W₀'s edge, and 0.38 higher in HSE06 (20 and 14% of G₀W₀'s gap). DD-PBE0's and HISS's differed from the RPA's by 2 and 4% of it (root mean squares), though their gaps are 19 and 23% wider. None of those was a one-electron level, or that of a hydroxyl's own search. Shallow forms may ionise in a larger cell. Nothing that this method gives for defects in this film has been checked against measurements. Against six measured amorphous oxides with Sn or Mg, HSE06's gaps were on average 31% too narrow, and HISS's and DD-PBE0's 12 and 15% off (root mean squares). What follows is of the same method in oxides of In, Ga and Zn alone. We found no measured thermodynamic level or formation energy of this defect in an amorphous film, so those and their trends with composition are unchecked. In crystalline ZnO, each method makes the vacancy deep, with no stable +1 charge, as is observed. Its filled level's depth there was 32% (1.0 eV) less than its absorption peak's energy in HSE06, which misses our bar of 0.8 eV, and 9 to 11% less in DD-PBE0 and HISS. With no bar set, 53 neutral vacancies' filled levels in amorphous InGaZnO₄ were compared with the mean optical depths of states in two sorts of transistor, which were put down to vacancies only by comparison with DFT. On average HSE06's were 17 and 31% too shallow, DD-PBE0's 36 and 13% too deep, and HISS's within 15%. HSE06's gap of amorphous InGaZnO₄ is 21% under measured ones, and DD-PBE0's and HISS's are 8 to 9% over."], "members": [{"member": "cell 1, site 113 (InZn3)", "r²SCAN": 0.72, "HSE06": 0.55, "DD-PBE0": 0.24, "HISS": 0.23, "HSE06, relaxed": 0.5}, {"member": "cell 1, site 123 (In3)", "r²SCAN": 0.74, "HSE06": 0.55, "DD-PBE0": 0.24, "HISS": 0.2, "HSE06, relaxed": 0.52}, {"member": "cell 1, site 70 (In3Zn)", "note": "Its defect led to a lower form of the cell.", "r²SCAN": 0.41, "HSE06": 0.27, "DD-PBE0": -0.03, "HISS": 0.05, "HSE06, relaxed": 0.22}, {"member": "cell 1, site 71 (InZn2)", "r²SCAN": 0.66, "HSE06": 0.51, "DD-PBE0": 0.21, "HISS": 0.19, "HSE06, relaxed": 0.46}, {"member": "cell 2, site 132 (In2Sn)", "r²SCAN": 0.47, "HSE06": 0.3, "DD-PBE0": -0.01, "HISS": -0.04, "HSE06, relaxed": 0.26}, {"member": "cell 2, site 144 (In2SnZn)", "r²SCAN": 0.94, "HSE06": 0.69, "DD-PBE0": 0.38, "HISS": 0.31, "HSE06, relaxed": 0.64}, {"member": "cell 2, site 82 (In2Zn)", "note": "Its trapped form is shallow in r²SCAN.", "r²SCAN": 0.32, "HSE06": 0.2, "DD-PBE0": -0.11, "HISS": -0.02, "HSE06, relaxed": 0.15}, {"member": "cell 2, site 88 (InSnZn2)", "note": "Its trapped form is shallow in r²SCAN.", "r²SCAN": 0.63, "HSE06": 0.43, "DD-PBE0": 0.12, "HISS": 0.04}, {"member": "cell 3, site 141 (In3)", "r²SCAN": 0.57, "HSE06": 0.42, "DD-PBE0": 0.11, "HISS": 0.13, "HSE06, relaxed": 0.4}, {"member": "cell 3, site 88 (In4)", "note": "It traps nothing in r²SCAN."}, {"member": "cell 3, site 96 (In2Zn)", "note": "It traps nothing in r²SCAN."}, {"member": "cell 3, site 99 (InSnZn)", "note": "Its trapped form is shallow in r²SCAN.", "r²SCAN": 1.15, "HSE06": 1.03, "DD-PBE0": 0.73, "HISS": 0.83, "HSE06, relaxed": 0.98}, {"member": "cell 4, site 110 (In4)", "note": "Its trapped form is shallow in r²SCAN.", "r²SCAN": 0.82, "HSE06": 0.66, "DD-PBE0": 0.36, "HISS": 0.4, "HSE06, relaxed": 0.62}, {"member": "cell 4, site 125 (InSnZn2)", "r²SCAN": 0.12, "HSE06": -0.06, "DD-PBE0": -0.37, "HISS": -0.44}, {"member": "cell 4, site 136 (InSn2)", "r²SCAN": 0.5, "HSE06": 0.31, "DD-PBE0": 0.01, "HISS": -0.05, "HSE06, relaxed": 0.28}, {"member": "cell 4, site 62 (In3Sn)", "note": "Its trapped form is shallow in r²SCAN.", "r²SCAN": 0.98, "HSE06": 0.9, "DD-PBE0": 0.61, "HISS": 0.77, "HSE06, relaxed": 0.85}, {"member": "cell 5, site 111 (In2Sn)", "note": "Its defect led to a lower form of the cell.", "r²SCAN": 0.85, "HSE06": 0.69, "DD-PBE0": 0.38, "HISS": 0.36, "HSE06, relaxed": 0.67}, {"member": "cell 5, site 127 (InSnZn)", "note": "Its defect led to a lower form of the cell.", "r²SCAN": 0.45, "HSE06": 0.19, "DD-PBE0": -0.12, "HISS": -0.27, "HSE06, relaxed": 0.16}, {"member": "cell 5, site 93 (In2Zn2)", "note": "Its defect led to a lower form of the cell. Its trapped form is shallow in r²SCAN.", "r²SCAN": 0.71, "HSE06": 0.65, "DD-PBE0": 0.36, "HISS": 0.53, "HSE06, relaxed": 0.61}, {"member": "cell 5, site 95 (In4)", "r²SCAN": 1.03, "HSE06": 0.85, "DD-PBE0": 0.55, "HISS": 0.54, "HSE06, relaxed": 0.82}, {"member": "cell 6, site 104 (InSnZn)", "r²SCAN": 0.52, "HSE06": 0.31, "DD-PBE0": 0.01, "HISS": -0.06, "HSE06, relaxed": 0.27}, {"member": "cell 6, site 115 (In2SnZn)", "note": "Its trapped form is shallow in r²SCAN.", "r²SCAN": 0.45, "HSE06": 0.33, "DD-PBE0": 0.04, "HISS": 0.09, "HSE06, relaxed": 0.28}, {"member": "cell 6, site 136 (In3Zn)", "note": "Its trapped form is shallow in r²SCAN.", "r²SCAN": 0.36, "HSE06": 0.23, "DD-PBE0": -0.07, "HISS": 0.0, "HSE06, relaxed": 0.19}, {"member": "cell 6, site 86 (In3Sn)", "note": "Its trapped form is shallow in r²SCAN.", "r²SCAN": 0.66, "HSE06": 0.49, "DD-PBE0": 0.2, "HISS": 0.25, "HSE06, relaxed": 0.42}], "agreement": {"margin": 0.05, "all methods": {"on_each_member's_sign": {"agree": 12, "disagree": 5, "too_close_to_tell": 5}, "on_each_pair's_order": {"agree": 179, "disagree": 12, "too_close_to_tell": 40}}, "HSE06 against r²SCAN": {"on_each_member's_sign": {"agree": 21, "disagree": 1}, "on_each_pair's_order": {"agree": 193, "disagree": 0, "too_close_to_tell": 38}, "mean_difference": -0.162, "mean_absolute_difference_as_percent_of_the_mean_size": 25.3, "mean_absolute_difference_in_changes_between_members_as_percent_of_their_mean_size": 18.3}, "DD-PBE0 against r²SCAN": {"on_each_member's_sign": {"agree": 13, "disagree": 4, "too_close_to_tell": 5}, "on_each_pair's_order": {"agree": 191, "disagree": 0, "too_close_to_tell": 40}, "mean_difference": -0.465, "mean_absolute_difference_as_percent_of_the_mean_size": 72.7, "mean_absolute_difference_in_changes_between_members_as_percent_of_their_mean_size": 20.1}, "HISS against r²SCAN": {"on_each_member's_sign": {"agree": 13, "disagree": 3, "too_close_to_tell": 6}, "on_each_pair's_order": {"agree": 180, "disagree": 12, "too_close_to_tell": 39}, "mean_difference": -0.455, "mean_absolute_difference_as_percent_of_the_mean_size": 71.3, "mean_absolute_difference_in_changes_between_members_as_percent_of_their_mean_size": 51.5}, "HSE06, relaxed against r²SCAN": {"on_each_member's_sign": {"agree": 20, "disagree": 0}, "on_each_pair's_order": {"agree": 157, "disagree": 0, "too_close_to_tell": 33}, "mean_difference": -0.2, "mean_absolute_difference_as_percent_of_the_mean_size": 30.1, "mean_absolute_difference_in_changes_between_members_as_percent_of_their_mean_size": 19.3}}}, {"quantity": "the level (+2/0) from the conduction edge once each charge has made the most downhill of its lowest few hops, if any, in eV", "methods_and_checks": ["Plane-wave PAW DFT, in periodic amorphous cells of 52 to 72 metal atoms that a learned potential quenched and r²SCAN relaxed. r²SCAN found the structures, and the hybrids are single points there. DD-PBE0 has 1/ε∞ of exact exchange, and HISS is a double range-separated hybrid. \"HSE06, relaxed\" is no single point, but has each structure converged again in HSE06. At each charge DFT relaxed starting structures about the site, and for a full shell that stayed there a learned potential proposed more. The lowest form at the site was taken, which needn't be the lowest in the cell. Where hops were searched, it then settled, step by step, into any lower minimum that it reaches with its electrons kept, either over less than 0.2 eV or, if that minimum is no hop away, by a way no higher than its lowest hop. Values are for the settled form unless they say otherwise. A vacancy lies at that O site of the perfect film which is left over when all O are matched to those by the least movement, so it can move while trapped electrons stay on some of the same metals. An ionised one often settles at another site, and its main level then includes that move. Annealing, which wasn't done, would let an ionised one find lower sites and the glass close up further about it, and so raise its levels. Where no other start held two electrons, some moved metals or an O by 1 to 3 Å to make room for them, and how fast such a form arises is unknown. A formation energy has the Fermi level at the conduction edge, counts O from ½O₂ and H from ½H₂ at rest, and has Kumagai and Oba's correction for a charge's images. A level (q/q′) is the Fermi level at which those charges tie. Levels are counted from the same method's conduction edge in the perfect cell, with its atoms at rest, so a negative one is in the gap and a positive one in the band. A site that has no such form, as one that traps nothing, has no value. A random sample of defects was repeated, across some tens of amorphous oxides of In or Sn with various other cations. From each method's conduction edge, 136 levels lay on average 0.53 eV higher in r²SCAN than in the RPA with G₀W₀'s edge, and 0.38 higher in HSE06 (20 and 14% of G₀W₀'s gap). DD-PBE0's and HISS's differed from the RPA's by 2 and 4% of it (root mean squares), though their gaps are 19 and 23% wider. None of those was a one-electron level, or that of a hydroxyl's own search. Shallow forms may ionise in a larger cell. Nothing that this method gives for defects in this film has been checked against measurements. Against six measured amorphous oxides with Sn or Mg, HSE06's gaps were on average 31% too narrow, and HISS's and DD-PBE0's 12 and 15% off (root mean squares). What follows is of the same method in oxides of In, Ga and Zn alone. We found no measured thermodynamic level or formation energy of this defect in an amorphous film, so those and their trends with composition are unchecked. In crystalline ZnO, each method makes the vacancy deep, with no stable +1 charge, as is observed. Its filled level's depth there was 32% (1.0 eV) less than its absorption peak's energy in HSE06, which misses our bar of 0.8 eV, and 9 to 11% less in DD-PBE0 and HISS. With no bar set, 53 neutral vacancies' filled levels in amorphous InGaZnO₄ were compared with the mean optical depths of states in two sorts of transistor, which were put down to vacancies only by comparison with DFT. On average HSE06's were 17 and 31% too shallow, DD-PBE0's 36 and 13% too deep, and HISS's within 15%. HSE06's gap of amorphous InGaZnO₄ is 21% under measured ones, and DD-PBE0's and HISS's are 8 to 9% over."], "members": [{"member": "cell 1, site 113 (InZn3)", "r²SCAN": 0.72, "HSE06": 0.55, "DD-PBE0": 0.24, "HISS": 0.23, "HSE06, relaxed": 0.5}, {"member": "cell 1, site 123 (In3)", "r²SCAN": 0.74, "HSE06": 0.55, "DD-PBE0": 0.24, "HISS": 0.2, "HSE06, relaxed": 0.52}, {"member": "cell 1, site 70 (In3Zn)", "note": "Its defect led to a lower form of the cell.", "r²SCAN": 0.41, "HSE06": 0.27, "DD-PBE0": -0.03, "HISS": 0.05, "HSE06, relaxed": 0.22}, {"member": "cell 1, site 71 (InZn2)", "r²SCAN": 0.66, "HSE06": 0.51, "DD-PBE0": 0.21, "HISS": 0.19, "HSE06, relaxed": 0.46}, {"member": "cell 2, site 132 (In2Sn)", "r²SCAN": 0.47, "HSE06": 0.3, "DD-PBE0": -0.01, "HISS": -0.04, "HSE06, relaxed": 0.26}, {"member": "cell 2, site 144 (In2SnZn)", "r²SCAN": 1.09, "HSE06": 0.87, "DD-PBE0": 0.56, "HISS": 0.46, "HSE06, relaxed": 0.84}, {"member": "cell 2, site 82 (In2Zn)", "note": "Its trapped form is shallow in r²SCAN.", "r²SCAN": 0.41, "HSE06": 0.29, "DD-PBE0": -0.02, "HISS": 0.04, "HSE06, relaxed": 0.26}, {"member": "cell 2, site 88 (InSnZn2)", "note": "Its trapped form is shallow in r²SCAN.", "r²SCAN": 0.63, "HSE06": 0.43, "DD-PBE0": 0.12, "HISS": 0.04}, {"member": "cell 3, site 141 (In3)", "r²SCAN": 0.57, "HSE06": 0.42, "DD-PBE0": 0.11, "HISS": 0.13, "HSE06, relaxed": 0.4}, {"member": "cell 3, site 99 (InSnZn)", "note": "Its trapped form is shallow in r²SCAN.", "r²SCAN": 1.42, "HSE06": 1.33, "DD-PBE0": 1.03, "HISS": 1.18, "HSE06, relaxed": 1.3}, {"member": "cell 4, site 110 (In4)", "note": "Its trapped form is shallow in r²SCAN.", "r²SCAN": 0.82, "HSE06": 0.66, "DD-PBE0": 0.36, "HISS": 0.4, "HSE06, relaxed": 0.62}, {"member": "cell 4, site 125 (InSnZn2)", "r²SCAN": 0.66, "HSE06": 0.55, "DD-PBE0": 0.24, "HISS": 0.27}, {"member": "cell 4, site 136 (InSn2)", "r²SCAN": 0.5, "HSE06": 0.31, "DD-PBE0": 0.01, "HISS": -0.05, "HSE06, relaxed": 0.28}, {"member": "cell 4, site 62 (In3Sn)", "note": "Its trapped form is shallow in r²SCAN.", "r²SCAN": 1.12, "HSE06": 1.02, "DD-PBE0": 0.72, "HISS": 0.84, "HSE06, relaxed": 0.96}, {"member": "cell 5, site 111 (In2Sn)", "note": "Its defect led to a lower form of the cell.", "r²SCAN": 0.85, "HSE06": 0.69, "DD-PBE0": 0.38, "HISS": 0.36, "HSE06, relaxed": 0.67}, {"member": "cell 5, site 127 (InSnZn)", "note": "Its defect led to a lower form of the cell.", "r²SCAN": 0.9, "HSE06": 0.74, "DD-PBE0": 0.43, "HISS": 0.31, "HSE06, relaxed": 0.71}, {"member": "cell 5, site 93 (In2Zn2)", "note": "Its defect led to a lower form of the cell. Its trapped form is shallow in r²SCAN.", "r²SCAN": 0.96, "HSE06": 0.85, "DD-PBE0": 0.56, "HISS": 0.64, "HSE06, relaxed": 0.81}, {"member": "cell 5, site 95 (In4)", "r²SCAN": 1.03, "HSE06": 0.85, "DD-PBE0": 0.55, "HISS": 0.54, "HSE06, relaxed": 0.82}, {"member": "cell 6, site 104 (InSnZn)", "r²SCAN": 0.52, "HSE06": 0.31, "DD-PBE0": 0.01, "HISS": -0.06, "HSE06, relaxed": 0.27}, {"member": "cell 6, site 115 (In2SnZn)", "note": "Its trapped form is shallow in r²SCAN.", "r²SCAN": 0.51, "HSE06": 0.38, "DD-PBE0": 0.09, "HISS": 0.18, "HSE06, relaxed": 0.33}, {"member": "cell 6, site 136 (In3Zn)", "note": "Its trapped form is shallow in r²SCAN.", "r²SCAN": 0.46, "HSE06": 0.39, "DD-PBE0": 0.1, "HISS": 0.24, "HSE06, relaxed": 0.36}, {"member": "cell 6, site 86 (In3Sn)", "note": "Its trapped form is shallow in r²SCAN.", "r²SCAN": 0.66, "HSE06": 0.49, "DD-PBE0": 0.2, "HISS": 0.25, "HSE06, relaxed": 0.42}], "agreement": {"margin": 0.05, "all methods": {"on_each_member's_sign": {"agree": 16, "disagree": 1, "too_close_to_tell": 5}, "on_each_pair's_order": {"agree": 174, "disagree": 16, "too_close_to_tell": 41}}, "HSE06 against r²SCAN": {"on_each_member's_sign": {"agree": 22, "disagree": 0}, "on_each_pair's_order": {"agree": 189, "disagree": 1, "too_close_to_tell": 41}, "mean_difference": -0.152, "mean_absolute_difference_as_percent_of_the_mean_size": 20.8, "mean_absolute_difference_in_changes_between_members_as_percent_of_their_mean_size": 15.4}, "DD-PBE0 against r²SCAN": {"on_each_member's_sign": {"agree": 17, "disagree": 0, "too_close_to_tell": 5}, "on_each_pair's_order": {"agree": 187, "disagree": 1, "too_close_to_tell": 43}, "mean_difference": -0.455, "mean_absolute_difference_as_percent_of_the_mean_size": 62.1, "mean_absolute_difference_in_changes_between_members_as_percent_of_their_mean_size": 16.8}, "HISS against r²SCAN": {"on_each_member's_sign": {"agree": 16, "disagree": 1, "too_close_to_tell": 5}, "on_each_pair's_order": {"agree": 175, "disagree": 16, "too_close_to_tell": 40}, "mean_difference": -0.441, "mean_absolute_difference_as_percent_of_the_mean_size": 60.3, "mean_absolute_difference_in_changes_between_members_as_percent_of_their_mean_size": 45.8}, "HSE06, relaxed against r²SCAN": {"on_each_member's_sign": {"agree": 20, "disagree": 0}, "on_each_pair's_order": {"agree": 160, "disagree": 1, "too_close_to_tell": 29}, "mean_difference": -0.191, "mean_absolute_difference_as_percent_of_the_mean_size": 25.7, "mean_absolute_difference_in_changes_between_members_as_percent_of_their_mean_size": 14.6}}}, {"quantity": "the level (+2/0) from the conduction edge with both charges at the chosen site, before any settling elsewhere, in eV", "methods_and_checks": ["Plane-wave PAW DFT, in periodic amorphous cells of 52 to 72 metal atoms that a learned potential quenched and r²SCAN relaxed. r²SCAN found the structures, and the hybrids are single points there. DD-PBE0 has 1/ε∞ of exact exchange, and HISS is a double range-separated hybrid. \"HSE06, relaxed\" is no single point, but has each structure converged again in HSE06. At each charge DFT relaxed starting structures about the site, and for a full shell that stayed there a learned potential proposed more. The lowest form at the site was taken, which needn't be the lowest in the cell. Where hops were searched, it then settled, step by step, into any lower minimum that it reaches with its electrons kept, either over less than 0.2 eV or, if that minimum is no hop away, by a way no higher than its lowest hop. Values are for the settled form unless they say otherwise. A vacancy lies at that O site of the perfect film which is left over when all O are matched to those by the least movement, so it can move while trapped electrons stay on some of the same metals. An ionised one often settles at another site, and its main level then includes that move. Annealing, which wasn't done, would let an ionised one find lower sites and the glass close up further about it, and so raise its levels. Where no other start held two electrons, some moved metals or an O by 1 to 3 Å to make room for them, and how fast such a form arises is unknown. A formation energy has the Fermi level at the conduction edge, counts O from ½O₂ and H from ½H₂ at rest, and has Kumagai and Oba's correction for a charge's images. A level (q/q′) is the Fermi level at which those charges tie. Levels are counted from the same method's conduction edge in the perfect cell, with its atoms at rest, so a negative one is in the gap and a positive one in the band. A site that has no such form, as one that traps nothing, has no value. A random sample of defects was repeated, across some tens of amorphous oxides of In or Sn with various other cations. From each method's conduction edge, 136 levels lay on average 0.53 eV higher in r²SCAN than in the RPA with G₀W₀'s edge, and 0.38 higher in HSE06 (20 and 14% of G₀W₀'s gap). DD-PBE0's and HISS's differed from the RPA's by 2 and 4% of it (root mean squares), though their gaps are 19 and 23% wider. None of those was a one-electron level, or that of a hydroxyl's own search. Shallow forms may ionise in a larger cell. Nothing that this method gives for defects in this film has been checked against measurements. Against six measured amorphous oxides with Sn or Mg, HSE06's gaps were on average 31% too narrow, and HISS's and DD-PBE0's 12 and 15% off (root mean squares). What follows is of the same method in oxides of In, Ga and Zn alone. We found no measured thermodynamic level or formation energy of this defect in an amorphous film, so those and their trends with composition are unchecked. In crystalline ZnO, each method makes the vacancy deep, with no stable +1 charge, as is observed. Its filled level's depth there was 32% (1.0 eV) less than its absorption peak's energy in HSE06, which misses our bar of 0.8 eV, and 9 to 11% less in DD-PBE0 and HISS. With no bar set, 53 neutral vacancies' filled levels in amorphous InGaZnO₄ were compared with the mean optical depths of states in two sorts of transistor, which were put down to vacancies only by comparison with DFT. On average HSE06's were 17 and 31% too shallow, DD-PBE0's 36 and 13% too deep, and HISS's within 15%. HSE06's gap of amorphous InGaZnO₄ is 21% under measured ones, and DD-PBE0's and HISS's are 8 to 9% over."], "members": [{"member": "cell 1, site 113 (InZn3)", "r²SCAN": 0.22, "HSE06": 0.02, "DD-PBE0": -0.29, "HISS": -0.35, "HSE06, relaxed": 0.0}, {"member": "cell 1, site 123 (In3)", "r²SCAN": 0.28, "HSE06": 0.12, "DD-PBE0": -0.18, "HISS": -0.21}, {"member": "cell 1, site 70 (In3Zn)", "note": "Its defect led to a lower form of the cell.", "r²SCAN": 0.41, "HSE06": 0.27, "DD-PBE0": -0.03, "HISS": 0.05, "HSE06, relaxed": 0.22}, {"member": "cell 1, site 71 (InZn2)", "r²SCAN": 0.46, "HSE06": 0.27, "DD-PBE0": -0.03, "HISS": -0.03, "HSE06, relaxed": 0.24}, {"member": "cell 2, site 132 (In2Sn)", "r²SCAN": 0.47, "HSE06": 0.3, "DD-PBE0": -0.01, "HISS": -0.04, "HSE06, relaxed": 0.26}, {"member": "cell 2, site 144 (In2SnZn)", "r²SCAN": 0.94, "HSE06": 0.69, "DD-PBE0": 0.38, "HISS": 0.31, "HSE06, relaxed": 0.64}, {"member": "cell 2, site 82 (In2Zn)", "note": "Its trapped form is shallow in r²SCAN.", "r²SCAN": 0.32, "HSE06": 0.2, "DD-PBE0": -0.11, "HISS": -0.02, "HSE06, relaxed": 0.15}, {"member": "cell 2, site 88 (InSnZn2)", "note": "Its trapped form is shallow in r²SCAN.", "r²SCAN": 0.63, "HSE06": 0.43, "DD-PBE0": 0.12, "HISS": 0.04}, {"member": "cell 3, site 141 (In3)", "r²SCAN": 0.16, "HSE06": 0.07, "DD-PBE0": -0.23, "HISS": -0.15, "HSE06, relaxed": 0.05}, {"member": "cell 3, site 99 (InSnZn)", "note": "Its trapped form is shallow in r²SCAN.", "r²SCAN": 0.39, "HSE06": 0.24, "DD-PBE0": -0.07, "HISS": -0.07}, {"member": "cell 4, site 125 (InSnZn2)", "r²SCAN": 0.12, "HSE06": -0.06, "DD-PBE0": -0.37, "HISS": -0.44}, {"member": "cell 4, site 136 (InSn2)", "r²SCAN": 0.5, "HSE06": 0.31, "DD-PBE0": 0.01, "HISS": -0.05, "HSE06, relaxed": 0.28}, {"member": "cell 4, site 62 (In3Sn)", "note": "Its trapped form is shallow in r²SCAN.", "r²SCAN": 0.51, "HSE06": 0.36, "DD-PBE0": 0.06, "HISS": 0.06, "HSE06, relaxed": 0.31}, {"member": "cell 5, site 111 (In2Sn)", "note": "Its defect led to a lower form of the cell.", "r²SCAN": 0.85, "HSE06": 0.69, "DD-PBE0": 0.38, "HISS": 0.36, "HSE06, relaxed": 0.67}, {"member": "cell 5, site 127 (InSnZn)", "note": "Its defect led to a lower form of the cell.", "r²SCAN": 0.45, "HSE06": 0.19, "DD-PBE0": -0.12, "HISS": -0.27, "HSE06, relaxed": 0.16}, {"member": "cell 5, site 93 (In2Zn2)", "note": "Its defect led to a lower form of the cell. Its trapped form is shallow in r²SCAN.", "r²SCAN": 0.42, "HSE06": 0.28, "DD-PBE0": -0.01, "HISS": 0.02, "HSE06, relaxed": 0.24}, {"member": "cell 5, site 95 (In4)", "r²SCAN": -0.11, "HSE06": -0.32, "DD-PBE0": -0.62, "HISS": -0.7}, {"member": "cell 6, site 104 (InSnZn)", "r²SCAN": 0.05, "HSE06": -0.17, "DD-PBE0": -0.48, "HISS": -0.59, "HSE06, relaxed": -0.2}, {"member": "cell 6, site 115 (In2SnZn)", "note": "Its trapped form is shallow in r²SCAN.", "r²SCAN": 0.45, "HSE06": 0.33, "DD-PBE0": 0.04, "HISS": 0.09, "HSE06, relaxed": 0.28}, {"member": "cell 6, site 136 (In3Zn)", "note": "Its trapped form is shallow in r²SCAN.", "r²SCAN": 0.36, "HSE06": 0.23, "DD-PBE0": -0.07, "HISS": 0.0, "HSE06, relaxed": 0.19}, {"member": "cell 6, site 86 (In3Sn)", "note": "Its trapped form is shallow in r²SCAN.", "r²SCAN": 0.19, "HSE06": 0.04, "DD-PBE0": -0.25, "HISS": -0.14}], "agreement": {"margin": 0.05, "all methods": {"on_each_member's_sign": {"agree": 4, "disagree": 9, "too_close_to_tell": 8}, "on_each_pair's_order": {"agree": 147, "disagree": 12, "too_close_to_tell": 51}}, "HSE06 against r²SCAN": {"on_each_member's_sign": {"agree": 17, "disagree": 1, "too_close_to_tell": 3}, "on_each_pair's_order": {"agree": 166, "disagree": 0, "too_close_to_tell": 44}, "mean_difference": -0.17, "mean_absolute_difference_as_percent_of_the_mean_size": 43.2, "mean_absolute_difference_in_changes_between_members_as_percent_of_their_mean_size": 18.3}, "DD-PBE0 against r²SCAN": {"on_each_member's_sign": {"agree": 5, "disagree": 9, "too_close_to_tell": 7}, "on_each_pair's_order": {"agree": 167, "disagree": 1, "too_close_to_tell": 42}, "mean_difference": -0.474, "mean_absolute_difference_as_percent_of_the_mean_size": 120.0, "mean_absolute_difference_in_changes_between_members_as_percent_of_their_mean_size": 20.0}, "HISS against r²SCAN": {"on_each_member's_sign": {"agree": 5, "disagree": 7, "too_close_to_tell": 9}, "on_each_pair's_order": {"agree": 147, "disagree": 12, "too_close_to_tell": 51}, "mean_difference": -0.486, "mean_absolute_difference_as_percent_of_the_mean_size": 123.0, "mean_absolute_difference_in_changes_between_members_as_percent_of_their_mean_size": 49.9}, "HSE06, relaxed against r²SCAN": {"on_each_member's_sign": {"agree": 12, "disagree": 0, "too_close_to_tell": 3}, "on_each_pair's_order": {"agree": 73, "disagree": 0, "too_close_to_tell": 32}, "mean_difference": -0.205, "mean_absolute_difference_as_percent_of_the_mean_size": 46.9, "mean_absolute_difference_in_changes_between_members_as_percent_of_their_mean_size": 22.1}}}, {"quantity": "the formation energy at charge +2, in eV", "methods_and_checks": ["Plane-wave PAW DFT, in periodic amorphous cells of 52 to 72 metal atoms that a learned potential quenched and r²SCAN relaxed. r²SCAN found the structures, and the hybrids are single points there. DD-PBE0 has 1/ε∞ of exact exchange, and HISS is a double range-separated hybrid. \"HSE06, relaxed\" is no single point, but has each structure converged again in HSE06. At each charge DFT relaxed starting structures about the site, and for a full shell that stayed there a learned potential proposed more. The lowest form at the site was taken, which needn't be the lowest in the cell. Where hops were searched, it then settled, step by step, into any lower minimum that it reaches with its electrons kept, either over less than 0.2 eV or, if that minimum is no hop away, by a way no higher than its lowest hop. Values are for the settled form unless they say otherwise. A vacancy lies at that O site of the perfect film which is left over when all O are matched to those by the least movement, so it can move while trapped electrons stay on some of the same metals. An ionised one often settles at another site, and its main level then includes that move. Annealing, which wasn't done, would let an ionised one find lower sites and the glass close up further about it, and so raise its levels. Where no other start held two electrons, some moved metals or an O by 1 to 3 Å to make room for them, and how fast such a form arises is unknown. A formation energy has the Fermi level at the conduction edge, counts O from ½O₂ and H from ½H₂ at rest, and has Kumagai and Oba's correction for a charge's images. A level (q/q′) is the Fermi level at which those charges tie. Levels are counted from the same method's conduction edge in the perfect cell, with its atoms at rest, so a negative one is in the gap and a positive one in the band. A site that has no such form, as one that traps nothing, has no value. A random sample of defects was repeated, across some tens of amorphous oxides of In or Sn with various other cations. From each method's conduction edge, 136 levels lay on average 0.53 eV higher in r²SCAN than in the RPA with G₀W₀'s edge, and 0.38 higher in HSE06 (20 and 14% of G₀W₀'s gap). DD-PBE0's and HISS's differed from the RPA's by 2 and 4% of it (root mean squares), though their gaps are 19 and 23% wider. None of those was a one-electron level, or that of a hydroxyl's own search. Shallow forms may ionise in a larger cell. Nothing that this method gives for defects in this film has been checked against measurements. Against six measured amorphous oxides with Sn or Mg, HSE06's gaps were on average 31% too narrow, and HISS's and DD-PBE0's 12 and 15% off (root mean squares). What follows is of the same method in oxides of In, Ga and Zn alone. We found no measured thermodynamic level or formation energy of this defect in an amorphous film, so those and their trends with composition are unchecked. In crystalline ZnO, each method makes the vacancy deep, with no stable +1 charge, as is observed. Its filled level's depth there was 32% (1.0 eV) less than its absorption peak's energy in HSE06, which misses our bar of 0.8 eV, and 9 to 11% less in DD-PBE0 and HISS. With no bar set, 53 neutral vacancies' filled levels in amorphous InGaZnO₄ were compared with the mean optical depths of states in two sorts of transistor, which were put down to vacancies only by comparison with DFT. On average HSE06's were 17 and 31% too shallow, DD-PBE0's 36 and 13% too deep, and HISS's within 15%. HSE06's gap of amorphous InGaZnO₄ is 21% under measured ones, and DD-PBE0's and HISS's are 8 to 9% over."], "members": [{"member": "cell 1, site 113 (InZn3)", "note": "Its own metals are In2Zn2.", "r²SCAN": 2.31, "HSE06": 2.5, "DD-PBE0": 3.13, "HISS": 3.68, "HSE06, relaxed": 2.58}, {"member": "cell 1, site 123 (In3)", "note": "Its own metals are In2Zn.", "r²SCAN": 1.35, "HSE06": 1.54, "DD-PBE0": 2.17, "HISS": 2.73, "HSE06, relaxed": 1.6}, {"member": "cell 1, site 70 (In3Zn)", "note": "Its defect led to a lower form of the cell.", "r²SCAN": 2.0, "HSE06": 2.19, "DD-PBE0": 2.82, "HISS": 3.31, "HSE06, relaxed": 2.27}, {"member": "cell 1, site 71 (InZn2)", "note": "Its own metals are InSnZn3.", "r²SCAN": 2.0, "HSE06": 2.17, "DD-PBE0": 2.8, "HISS": 3.35, "HSE06, relaxed": 2.24}, {"member": "cell 2, site 132 (In2Sn)", "r²SCAN": 2.08, "HSE06": 2.17, "DD-PBE0": 2.81, "HISS": 3.2, "HSE06, relaxed": 2.25}, {"member": "cell 2, site 144 (In2SnZn)", "r²SCAN": 2.42, "HSE06": 2.63, "DD-PBE0": 3.26, "HISS": 3.77, "HSE06, relaxed": 2.71}, {"member": "cell 2, site 82 (In2Zn)", "r²SCAN": 2.2, "HSE06": 2.28, "DD-PBE0": 2.92, "HISS": 3.25, "HSE06, relaxed": 2.37}, {"member": "cell 2, site 88 (InSnZn2)", "r²SCAN": 1.67, "HSE06": 1.85, "DD-PBE0": 2.49, "HISS": 3.02}, {"member": "cell 3, site 141 (In3)", "note": "Its own metals are In2Zn2.", "r²SCAN": 1.94, "HSE06": 2.08, "DD-PBE0": 2.71, "HISS": 3.17, "HSE06, relaxed": 2.13}, {"member": "cell 3, site 88 (In4)", "note": "Its own metals are In3Sn.", "r²SCAN": 2.43, "HSE06": 2.64, "DD-PBE0": 3.28, "HISS": 3.93, "HSE06, relaxed": 2.71}, {"member": "cell 3, site 96 (In2Zn)", "note": "Its own metals are In2Sn.", "r²SCAN": 1.35, "HSE06": 1.36, "DD-PBE0": 1.99, "HISS": 2.28, "HSE06, relaxed": 1.45}, {"member": "cell 3, site 99 (InSnZn)", "note": "Its own metals are In2Zn2.", "r²SCAN": 1.37, "HSE06": 1.36, "DD-PBE0": 2.0, "HISS": 2.28, "HSE06, relaxed": 1.46}, {"member": "cell 4, site 110 (In4)", "note": "Its own metals are In2Zn2.", "r²SCAN": 1.87, "HSE06": 1.85, "DD-PBE0": 2.48, "HISS": 2.76, "HSE06, relaxed": 1.93}, {"member": "cell 4, site 125 (InSnZn2)", "r²SCAN": 3.14, "HSE06": 3.25, "DD-PBE0": 3.88, "HISS": 4.33}, {"member": "cell 4, site 136 (InSn2)", "r²SCAN": 2.49, "HSE06": 2.58, "DD-PBE0": 3.21, "HISS": 3.68, "HSE06, relaxed": 2.66}, {"member": "cell 4, site 62 (In3Sn)", "note": "Its own metals are In2SnZn.", "r²SCAN": 1.48, "HSE06": 1.47, "DD-PBE0": 2.11, "HISS": 2.44, "HSE06, relaxed": 1.55}, {"member": "cell 5, site 111 (In2Sn)", "note": "Its defect led to a lower form of the cell.", "r²SCAN": 1.59, "HSE06": 1.68, "DD-PBE0": 2.32, "HISS": 2.81, "HSE06, relaxed": 1.73}, {"member": "cell 5, site 127 (InSnZn)", "note": "Its defect led to a lower form of the cell.", "r²SCAN": 2.98, "HSE06": 3.19, "DD-PBE0": 3.81, "HISS": 4.32, "HSE06, relaxed": 3.25}, {"member": "cell 5, site 93 (In2Zn2)", "note": "Its defect led to a lower form of the cell.", "r²SCAN": 2.22, "HSE06": 2.21, "DD-PBE0": 2.84, "HISS": 3.15, "HSE06, relaxed": 2.26}, {"member": "cell 5, site 95 (In4)", "note": "Its own metals are InZn3.", "r²SCAN": 1.29, "HSE06": 1.41, "DD-PBE0": 2.03, "HISS": 2.51, "HSE06, relaxed": 1.47}, {"member": "cell 6, site 104 (InSnZn)", "note": "Its own metals are In3Zn.", "r²SCAN": 1.86, "HSE06": 1.96, "DD-PBE0": 2.59, "HISS": 2.98, "HSE06, relaxed": 2.04}, {"member": "cell 6, site 115 (In2SnZn)", "r²SCAN": 2.32, "HSE06": 2.48, "DD-PBE0": 3.11, "HISS": 3.63, "HSE06, relaxed": 2.57}, {"member": "cell 6, site 136 (In3Zn)", "r²SCAN": 2.98, "HSE06": 3.12, "DD-PBE0": 3.76, "HISS": 4.27, "HSE06, relaxed": 3.2}, {"member": "cell 6, site 86 (In3Sn)", "note": "Its own metals are In3.", "r²SCAN": 2.16, "HSE06": 2.39, "DD-PBE0": 3.02, "HISS": 3.56, "HSE06, relaxed": 2.47}], "agreement": {"margin": 0.05, "all methods": {"on_each_member's_sign": {"agree": 24, "disagree": 0}, "on_each_pair's_order": {"agree": 242, "disagree": 14, "too_close_to_tell": 20}}, "HSE06 against r²SCAN": {"on_each_member's_sign": {"agree": 24, "disagree": 0}, "on_each_pair's_order": {"agree": 254, "disagree": 3, "too_close_to_tell": 19}, "mean_difference": 0.119, "mean_absolute_difference_as_percent_of_the_mean_size": 6.0, "mean_absolute_difference_in_changes_between_members_as_percent_of_their_mean_size": 15.1}, "DD-PBE0 against r²SCAN": {"on_each_member's_sign": {"agree": 24, "disagree": 0}, "on_each_pair's_order": {"agree": 254, "disagree": 3, "too_close_to_tell": 19}, "mean_difference": 0.752, "mean_absolute_difference_as_percent_of_the_mean_size": 36.4, "mean_absolute_difference_in_changes_between_members_as_percent_of_their_mean_size": 14.8}, "HISS against r²SCAN": {"on_each_member's_sign": {"agree": 24, "disagree": 0}, "on_each_pair's_order": {"agree": 242, "disagree": 14, "too_close_to_tell": 20}, "mean_difference": 1.2, "mean_absolute_difference_as_percent_of_the_mean_size": 58.4, "mean_absolute_difference_in_changes_between_members_as_percent_of_their_mean_size": 33.6}, "HSE06, relaxed against r²SCAN": {"on_each_member's_sign": {"agree": 22, "disagree": 0}, "on_each_pair's_order": {"agree": 210, "disagree": 1, "too_close_to_tell": 20}, "mean_difference": 0.191, "mean_absolute_difference_as_percent_of_the_mean_size": 9.4, "mean_absolute_difference_in_changes_between_members_as_percent_of_their_mean_size": 16.7}}}, {"quantity": "the formation energy at charge 0, in eV", "methods_and_checks": ["Plane-wave PAW DFT, in periodic amorphous cells of 52 to 72 metal atoms that a learned potential quenched and r²SCAN relaxed. r²SCAN found the structures, and the hybrids are single points there. DD-PBE0 has 1/ε∞ of exact exchange, and HISS is a double range-separated hybrid. \"HSE06, relaxed\" is no single point, but has each structure converged again in HSE06. At each charge DFT relaxed starting structures about the site, and for a full shell that stayed there a learned potential proposed more. The lowest form at the site was taken, which needn't be the lowest in the cell. Where hops were searched, it then settled, step by step, into any lower minimum that it reaches with its electrons kept, either over less than 0.2 eV or, if that minimum is no hop away, by a way no higher than its lowest hop. Values are for the settled form unless they say otherwise. A vacancy lies at that O site of the perfect film which is left over when all O are matched to those by the least movement, so it can move while trapped electrons stay on some of the same metals. An ionised one often settles at another site, and its main level then includes that move. Annealing, which wasn't done, would let an ionised one find lower sites and the glass close up further about it, and so raise its levels. Where no other start held two electrons, some moved metals or an O by 1 to 3 Å to make room for them, and how fast such a form arises is unknown. A formation energy has the Fermi level at the conduction edge, counts O from ½O₂ and H from ½H₂ at rest, and has Kumagai and Oba's correction for a charge's images. A level (q/q′) is the Fermi level at which those charges tie. Levels are counted from the same method's conduction edge in the perfect cell, with its atoms at rest, so a negative one is in the gap and a positive one in the band. A site that has no such form, as one that traps nothing, has no value. A random sample of defects was repeated, across some tens of amorphous oxides of In or Sn with various other cations. From each method's conduction edge, 136 levels lay on average 0.53 eV higher in r²SCAN than in the RPA with G₀W₀'s edge, and 0.38 higher in HSE06 (20 and 14% of G₀W₀'s gap). DD-PBE0's and HISS's differed from the RPA's by 2 and 4% of it (root mean squares), though their gaps are 19 and 23% wider. None of those was a one-electron level, or that of a hydroxyl's own search. Shallow forms may ionise in a larger cell. Nothing that this method gives for defects in this film has been checked against measurements. Against six measured amorphous oxides with Sn or Mg, HSE06's gaps were on average 31% too narrow, and HISS's and DD-PBE0's 12 and 15% off (root mean squares). What follows is of the same method in oxides of In, Ga and Zn alone. We found no measured thermodynamic level or formation energy of this defect in an amorphous film, so those and their trends with composition are unchecked. In crystalline ZnO, each method makes the vacancy deep, with no stable +1 charge, as is observed. Its filled level's depth there was 32% (1.0 eV) less than its absorption peak's energy in HSE06, which misses our bar of 0.8 eV, and 9 to 11% less in DD-PBE0 and HISS. With no bar set, 53 neutral vacancies' filled levels in amorphous InGaZnO₄ were compared with the mean optical depths of states in two sorts of transistor, which were put down to vacancies only by comparison with DFT. On average HSE06's were 17 and 31% too shallow, DD-PBE0's 36 and 13% too deep, and HISS's within 15%. HSE06's gap of amorphous InGaZnO₄ is 21% under measured ones, and DD-PBE0's and HISS's are 8 to 9% over."], "members": [{"member": "cell 1, site 113 (InZn3)", "r²SCAN": 3.75, "HSE06": 3.59, "DD-PBE0": 3.6, "HISS": 4.14, "HSE06, relaxed": 3.59}, {"member": "cell 1, site 123 (In3)", "r²SCAN": 2.83, "HSE06": 2.64, "DD-PBE0": 2.66, "HISS": 3.13, "HSE06, relaxed": 2.64}, {"member": "cell 1, site 70 (In3Zn)", "note": "Its defect led to a lower form of the cell.", "r²SCAN": 2.82, "HSE06": 2.73, "DD-PBE0": 2.75, "HISS": 3.4, "HSE06, relaxed": 2.72}, {"member": "cell 1, site 71 (InZn2)", "r²SCAN": 3.33, "HSE06": 3.19, "DD-PBE0": 3.21, "HISS": 3.73, "HSE06, relaxed": 3.17}, {"member": "cell 2, site 132 (In2Sn)", "r²SCAN": 3.03, "HSE06": 2.77, "DD-PBE0": 2.79, "HISS": 3.12, "HSE06, relaxed": 2.76}, {"member": "cell 2, site 144 (In2SnZn)", "r²SCAN": 4.31, "HSE06": 4.0, "DD-PBE0": 4.02, "HISS": 4.39, "HSE06, relaxed": 4.0}, {"member": "cell 2, site 82 (In2Zn)", "note": "Its trapped form is shallow in r²SCAN.", "r²SCAN": 2.85, "HSE06": 2.68, "DD-PBE0": 2.7, "HISS": 3.22, "HSE06, relaxed": 2.68}, {"member": "cell 2, site 88 (InSnZn2)", "note": "Its trapped form is shallow in r²SCAN.", "r²SCAN": 2.92, "HSE06": 2.71, "DD-PBE0": 2.73, "HISS": 3.11, "HSE06, relaxed": 2.7}, {"member": "cell 3, site 141 (In3)", "r²SCAN": 3.07, "HSE06": 2.91, "DD-PBE0": 2.93, "HISS": 3.43, "HSE06, relaxed": 2.92}, {"member": "cell 3, site 99 (InSnZn)", "note": "Its trapped form is shallow in r²SCAN.", "r²SCAN": 3.66, "HSE06": 3.43, "DD-PBE0": 3.46, "HISS": 3.94, "HSE06, relaxed": 3.43}, {"member": "cell 4, site 110 (In4)", "note": "Its trapped form is shallow in r²SCAN.", "r²SCAN": 3.5, "HSE06": 3.17, "DD-PBE0": 3.2, "HISS": 3.55, "HSE06, relaxed": 3.17}, {"member": "cell 4, site 125 (InSnZn2)", "r²SCAN": 3.38, "HSE06": 3.13, "DD-PBE0": 3.14, "HISS": 3.44}, {"member": "cell 4, site 136 (InSn2)", "r²SCAN": 3.5, "HSE06": 3.21, "DD-PBE0": 3.23, "HISS": 3.59, "HSE06, relaxed": 3.22}, {"member": "cell 4, site 62 (In3Sn)", "note": "Its trapped form is shallow in r²SCAN.", "r²SCAN": 3.43, "HSE06": 3.28, "DD-PBE0": 3.32, "HISS": 3.98, "HSE06, relaxed": 3.25}, {"member": "cell 5, site 111 (In2Sn)", "note": "Its defect led to a lower form of the cell.", "r²SCAN": 3.29, "HSE06": 3.06, "DD-PBE0": 3.08, "HISS": 3.53, "HSE06, relaxed": 3.07}, {"member": "cell 5, site 127 (InSnZn)", "note": "Its defect led to a lower form of the cell.", "r²SCAN": 3.88, "HSE06": 3.57, "DD-PBE0": 3.58, "HISS": 3.79, "HSE06, relaxed": 3.57}, {"member": "cell 5, site 93 (In2Zn2)", "note": "Its defect led to a lower form of the cell. Its trapped form is shallow in r²SCAN.", "r²SCAN": 3.64, "HSE06": 3.51, "DD-PBE0": 3.56, "HISS": 4.21, "HSE06, relaxed": 3.47}, {"member": "cell 5, site 95 (In4)", "r²SCAN": 3.35, "HSE06": 3.11, "DD-PBE0": 3.14, "HISS": 3.58, "HSE06, relaxed": 3.1}, {"member": "cell 6, site 104 (InSnZn)", "r²SCAN": 2.9, "HSE06": 2.59, "DD-PBE0": 2.61, "HISS": 2.87, "HSE06, relaxed": 2.59}, {"member": "cell 6, site 115 (In2SnZn)", "note": "Its trapped form is shallow in r²SCAN.", "r²SCAN": 3.23, "HSE06": 3.15, "DD-PBE0": 3.18, "HISS": 3.81, "HSE06, relaxed": 3.13}, {"member": "cell 6, site 136 (In3Zn)", "note": "Its trapped form is shallow in r²SCAN.", "r²SCAN": 3.7, "HSE06": 3.57, "DD-PBE0": 3.62, "HISS": 4.28, "HSE06, relaxed": 3.57}, {"member": "cell 6, site 86 (In3Sn)", "note": "Its trapped form is shallow in r²SCAN.", "r²SCAN": 3.48, "HSE06": 3.38, "DD-PBE0": 3.42, "HISS": 4.07, "HSE06, relaxed": 3.31}], "agreement": {"margin": 0.05, "all methods": {"on_each_member's_sign": {"agree": 22, "disagree": 0}, "on_each_pair's_order": {"agree": 175, "disagree": 25, "too_close_to_tell": 31}}, "HSE06 against r²SCAN": {"on_each_member's_sign": {"agree": 22, "disagree": 0}, "on_each_pair's_order": {"agree": 194, "disagree": 4, "too_close_to_tell": 33}, "mean_difference": -0.203, "mean_absolute_difference_as_percent_of_the_mean_size": 6.1, "mean_absolute_difference_in_changes_between_members_as_percent_of_their_mean_size": 20.7}, "DD-PBE0 against r²SCAN": {"on_each_member's_sign": {"agree": 22, "disagree": 0}, "on_each_pair's_order": {"agree": 193, "disagree": 4, "too_close_to_tell": 34}, "mean_difference": -0.178, "mean_absolute_difference_as_percent_of_the_mean_size": 5.3, "mean_absolute_difference_in_changes_between_members_as_percent_of_their_mean_size": 22.2}, "HISS against r²SCAN": {"on_each_member's_sign": {"agree": 22, "disagree": 0}, "on_each_pair's_order": {"agree": 176, "disagree": 25, "too_close_to_tell": 30}, "mean_difference": 0.294, "mean_absolute_difference_as_percent_of_the_mean_size": 9.1, "mean_absolute_difference_in_changes_between_members_as_percent_of_their_mean_size": 58.3}, "HSE06, relaxed against r²SCAN": {"on_each_member's_sign": {"agree": 21, "disagree": 0}, "on_each_pair's_order": {"agree": 179, "disagree": 3, "too_close_to_tell": 28}, "mean_difference": -0.21, "mean_absolute_difference_as_percent_of_the_mean_size": 6.3, "mean_absolute_difference_in_changes_between_members_as_percent_of_their_mean_size": 18.2}}}, {"quantity": "the barrier of the lowest hop found at charge +2 (the vacancy moves), in eV", "methods_and_checks": ["Plane-wave PAW DFT, in periodic amorphous cells of 52 to 72 metal atoms that a learned potential quenched and r²SCAN relaxed. r²SCAN found the structures, and the hybrids are single points there. DD-PBE0 has 1/ε∞ of exact exchange, and HISS is a double range-separated hybrid. \"HSE06, relaxed\" is no single point, but has each structure converged again in HSE06. At each charge DFT relaxed starting structures about the site, and for a full shell that stayed there a learned potential proposed more. The lowest form at the site was taken, which needn't be the lowest in the cell. Where hops were searched, it then settled, step by step, into any lower minimum that it reaches with its electrons kept, either over less than 0.2 eV or, if that minimum is no hop away, by a way no higher than its lowest hop. Values are for the settled form unless they say otherwise. A vacancy lies at that O site of the perfect film which is left over when all O are matched to those by the least movement, so it can move while trapped electrons stay on some of the same metals. An ionised one often settles at another site, and its main level then includes that move. Annealing, which wasn't done, would let an ionised one find lower sites and the glass close up further about it, and so raise its levels. Where no other start held two electrons, some moved metals or an O by 1 to 3 Å to make room for them, and how fast such a form arises is unknown. A hop moves an O or H by over 1.5 Å to another site, or changes what an H is bonded to. It keeps any trapped electrons at every minimum and saddle on its way, and in r²SCAN has a barrier back of at least 0.15 eV. Its barrier is r²SCAN's highest saddle over the start, with no zero-point energy or correction for images. Where it has several, those within 0.1 eV of that one were tested too, and some lower ones, as where its prefactor is large. Its rate adds the waiting time over any of them that lengthens the wait by a quarter or more in some method. An untested one may still be the slowest. A rate is along that one way, and counts no time in any minimum but the start. A hop's end may fall further. A single hop may be undone, so these aren't the activation energies of diffusion. A hop is a site's lowest of its sort in r²SCAN, even where the defect would sooner ionise. A site has no value where none of that sort was converged, and may have none where its search suggests a lower one, so those that have one needn't be typical. Nor has it one in a method in which the hop is shallow, with a filled level at its start or a counted saddle over the conduction edge or within 0.3 eV of it. A random sample of defects was repeated, across some tens of amorphous oxides of In or Sn with various other cations. Against the RPA at the same structures, 227 barriers differed by 14% of their mean in r²SCAN, 8% in HSE06, 7% in DD-PBE0 and 18% in HISS (root mean squares). On average r²SCAN's were 7% lower, and HISS's 7% higher. The following tests are of the same methods in amorphous In–Ga–Zn oxides, and not in this film. Converged again in cells eight times as large, in r²SCAN at the lower cutoff, 61 barriers moved by 0.10 eV (root mean square; 12% of their mean), and most where the defect rearranges the film widely. Nine more had saddles whose filled level lay over r²SCAN's conduction edge or within 0.3 eV of it, and at least four of those ionised. Even with their electrons kept at the defect, the nine fell by 25% on average (17% in HSE06 at those structures), and two by over 75%. Nothing that this method gives for defects in this film has been checked against measurements. Against six measured amorphous oxides with Sn or Mg, HSE06's gaps were on average 31% too narrow, and HISS's and DD-PBE0's 12 and 15% off (root mean squares). What follows is of the same method in oxides of In, Ga and Zn alone. We found no measured barrier or rate that is known to be this defect's, so these values are unchecked. Models of films' anneals and transistors' drift that were built on like calculations have missed their tests against measurements."], "members": [{"member": "cell 1, site 113 (InZn3)", "note": "Its own metals are In2Zn2.", "r²SCAN": 0.36, "HSE06": 0.34, "DD-PBE0": 0.34, "HISS": 0.24, "HSE06, relaxed": 0.36}, {"member": "cell 1, site 123 (In3)", "note": "Its own metals are In2Zn.", "r²SCAN": 0.86, "HSE06": 0.92, "DD-PBE0": 0.92, "HISS": 0.93, "HSE06, relaxed": 0.94}, {"member": "cell 1, site 70 (In3Zn)", "note": "Its defect led to a lower form of the cell.", "r²SCAN": 0.5, "HSE06": 0.61, "DD-PBE0": 0.61, "HISS": 0.8}, {"member": "cell 1, site 71 (InZn2)", "note": "Its own metals are InSnZn3.", "r²SCAN": 0.6, "HSE06": 0.55, "DD-PBE0": 0.55, "HISS": 0.54}, {"member": "cell 2, site 132 (In2Sn)", "r²SCAN": 0.44, "HSE06": 0.58, "DD-PBE0": 0.58, "HISS": 0.73, "HSE06, relaxed": 0.58}, {"member": "cell 2, site 144 (In2SnZn)", "r²SCAN": 0.58, "HSE06": 0.52, "DD-PBE0": 0.52, "HISS": 0.59}, {"member": "cell 2, site 82 (In2Zn)", "r²SCAN": 0.69, "HSE06": 0.67, "DD-PBE0": 0.67, "HISS": 0.77, "HSE06, relaxed": 0.64}, {"member": "cell 2, site 88 (InSnZn2)", "r²SCAN": 0.97, "HSE06": 0.92, "DD-PBE0": 0.92, "HISS": 0.88}, {"member": "cell 3, site 141 (In3)", "note": "Its own metals are In2Zn2.", "r²SCAN": 0.43, "HSE06": 0.4, "DD-PBE0": 0.4, "HISS": 0.51, "HSE06, relaxed": 0.42}, {"member": "cell 3, site 88 (In4)", "note": "Its own metals are In3Sn.", "r²SCAN": 0.58, "HSE06": 0.49, "DD-PBE0": 0.49, "HISS": 0.33, "HSE06, relaxed": 0.51}, {"member": "cell 3, site 96 (In2Zn)", "note": "Its own metals are In2Sn.", "r²SCAN": 0.6, "HSE06": 0.73, "DD-PBE0": 0.74, "HISS": 0.91, "HSE06, relaxed": 0.74}, {"member": "cell 3, site 99 (InSnZn)", "note": "Its own metals are In2Zn2.", "r²SCAN": 1.07, "HSE06": 1.21, "DD-PBE0": 1.21, "HISS": 1.44, "HSE06, relaxed": 1.22}, {"member": "cell 4, site 110 (In4)", "note": "Its own metals are In2Zn2.", "r²SCAN": 1.07, "HSE06": 1.21, "DD-PBE0": 1.22, "HISS": 1.51, "HSE06, relaxed": 1.22}, {"member": "cell 4, site 125 (InSnZn2)", "r²SCAN": 0.28, "HSE06": 0.19, "DD-PBE0": 0.19, "HISS": 0.07}, {"member": "cell 4, site 136 (InSn2)", "r²SCAN": 1.42, "HSE06": 1.46, "DD-PBE0": 1.47, "HISS": 1.59, "HSE06, relaxed": 1.45}, {"member": "cell 4, site 62 (In3Sn)", "note": "Its own metals are In2SnZn.", "r²SCAN": 0.21, "HSE06": 0.26, "DD-PBE0": 0.26, "HISS": 0.35, "HSE06, relaxed": 0.24}, {"member": "cell 5, site 111 (In2Sn)", "note": "Its defect led to a lower form of the cell.", "r²SCAN": 0.41, "HSE06": 0.32, "DD-PBE0": 0.32, "HISS": 0.15, "HSE06, relaxed": 0.32}, {"member": "cell 5, site 127 (InSnZn)", "note": "Its defect led to a lower form of the cell.", "r²SCAN": 0.52, "HSE06": 0.55, "DD-PBE0": 0.55, "HISS": 0.64, "HSE06, relaxed": 0.51}, {"member": "cell 5, site 93 (In2Zn2)", "note": "Its defect led to a lower form of the cell.", "r²SCAN": 0.63, "HSE06": 0.69, "DD-PBE0": 0.69, "HISS": 0.79, "HSE06, relaxed": 0.69}, {"member": "cell 5, site 95 (In4)", "note": "Its own metals are InZn3.", "r²SCAN": 1.03, "HSE06": 1.02, "DD-PBE0": 1.02, "HISS": 1.05}, {"member": "cell 6, site 104 (InSnZn)", "note": "Its own metals are In3Zn.", "r²SCAN": 0.85, "HSE06": 0.86, "DD-PBE0": 0.87, "HSE06, relaxed": 0.86}, {"member": "cell 6, site 115 (In2SnZn)", "r²SCAN": 0.48, "HSE06": 0.52, "DD-PBE0": 0.52, "HISS": 0.5, "HSE06, relaxed": 0.5}, {"member": "cell 6, site 136 (In3Zn)", "r²SCAN": 0.44, "HSE06": 0.46, "DD-PBE0": 0.46, "HISS": 0.52, "HSE06, relaxed": 0.47}, {"member": "cell 6, site 86 (In3Sn)", "note": "Its own metals are In3.", "r²SCAN": 0.42, "HSE06": 0.42, "DD-PBE0": 0.42, "HISS": 0.42, "HSE06, relaxed": 0.42}]}, {"quantity": "the barrier of the lowest hop found at charge 0 (the vacancy moves), in eV", "methods_and_checks": ["Plane-wave PAW DFT, in periodic amorphous cells of 52 to 72 metal atoms that a learned potential quenched and r²SCAN relaxed. r²SCAN found the structures, and the hybrids are single points there. DD-PBE0 has 1/ε∞ of exact exchange, and HISS is a double range-separated hybrid. \"HSE06, relaxed\" is no single point, but has each structure converged again in HSE06. At each charge DFT relaxed starting structures about the site, and for a full shell that stayed there a learned potential proposed more. The lowest form at the site was taken, which needn't be the lowest in the cell. Where hops were searched, it then settled, step by step, into any lower minimum that it reaches with its electrons kept, either over less than 0.2 eV or, if that minimum is no hop away, by a way no higher than its lowest hop. Values are for the settled form unless they say otherwise. A vacancy lies at that O site of the perfect film which is left over when all O are matched to those by the least movement, so it can move while trapped electrons stay on some of the same metals. An ionised one often settles at another site, and its main level then includes that move. Annealing, which wasn't done, would let an ionised one find lower sites and the glass close up further about it, and so raise its levels. Where no other start held two electrons, some moved metals or an O by 1 to 3 Å to make room for them, and how fast such a form arises is unknown. A hop moves an O or H by over 1.5 Å to another site, or changes what an H is bonded to. It keeps any trapped electrons at every minimum and saddle on its way, and in r²SCAN has a barrier back of at least 0.15 eV. Its barrier is r²SCAN's highest saddle over the start, with no zero-point energy or correction for images. Where it has several, those within 0.1 eV of that one were tested too, and some lower ones, as where its prefactor is large. Its rate adds the waiting time over any of them that lengthens the wait by a quarter or more in some method. An untested one may still be the slowest. A rate is along that one way, and counts no time in any minimum but the start. A hop's end may fall further. A single hop may be undone, so these aren't the activation energies of diffusion. A hop is a site's lowest of its sort in r²SCAN, even where the defect would sooner ionise. A site has no value where none of that sort was converged, and may have none where its search suggests a lower one, so those that have one needn't be typical. Nor has it one in a method in which the hop is shallow, with a filled level at its start or a counted saddle over the conduction edge or within 0.3 eV of it. A random sample of defects was repeated, across some tens of amorphous oxides of In or Sn with various other cations. Against the RPA at the same structures, 227 barriers differed by 14% of their mean in r²SCAN, 8% in HSE06, 7% in DD-PBE0 and 18% in HISS (root mean squares). On average r²SCAN's were 7% lower, and HISS's 7% higher. The following tests are of the same methods in amorphous In–Ga–Zn oxides, and not in this film. Converged again in cells eight times as large, in r²SCAN at the lower cutoff, 61 barriers moved by 0.10 eV (root mean square; 12% of their mean), and most where the defect rearranges the film widely. Nine more had saddles whose filled level lay over r²SCAN's conduction edge or within 0.3 eV of it, and at least four of those ionised. Even with their electrons kept at the defect, the nine fell by 25% on average (17% in HSE06 at those structures), and two by over 75%. Nothing that this method gives for defects in this film has been checked against measurements. Against six measured amorphous oxides with Sn or Mg, HSE06's gaps were on average 31% too narrow, and HISS's and DD-PBE0's 12 and 15% off (root mean squares). What follows is of the same method in oxides of In, Ga and Zn alone. We found no measured barrier or rate that is known to be this defect's, so these values are unchecked. Models of films' anneals and transistors' drift that were built on like calculations have missed their tests against measurements."], "members": [{"member": "cell 2, site 82 (In2Zn)", "note": "In r²SCAN it would probably ionise first.", "DD-PBE0": 1.16, "HISS": 1.46}, {"member": "cell 3, site 141 (In3)", "note": "In r²SCAN it would probably ionise first.", "DD-PBE0": 3.04}, {"member": "cell 4, site 125 (InSnZn2)", "note": "In r²SCAN it would probably ionise first.", "DD-PBE0": 1.27}, {"member": "cell 5, site 95 (In4)", "note": "In r²SCAN it would probably ionise first.", "HSE06": 1.48, "DD-PBE0": 1.49, "HISS": 1.59, "HSE06, relaxed": 1.47}, {"member": "cell 6, site 104 (InSnZn)", "note": "In r²SCAN it would probably ionise first.", "DD-PBE0": 2.45}, {"member": "cell 6, site 136 (In3Zn)", "note": "In r²SCAN it would probably ionise first.", "DD-PBE0": 0.58, "HISS": 0.7}], "agreement": {"margin": 0.05, "all methods": {"on_each_member's_sign": {"agree": 3, "disagree": 0}, "on_each_pair's_order": {"agree": 3, "disagree": 0}}, "HISS against DD-PBE0": {"on_each_member's_sign": {"agree": 3, "disagree": 0}, "on_each_pair's_order": {"agree": 3, "disagree": 0}, "mean_difference": 0.173, "mean_absolute_difference_as_percent_of_the_mean_size": 16.1, "mean_absolute_difference_in_changes_between_members_as_percent_of_their_mean_size": 22.0}}}]}